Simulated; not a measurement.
{"formula": "Mn3O4", "space_group": "I4_1/amd", "property": "a magnetic insulator's quasiparticle gap, and each spin's band edges", "method": {"name": "spin-polarised G₀W₀, starting from the crystal as relaxed in r²SCAN+U (U = 1.7 eV on Mn)", "program": "VASP 6.6.1; our DFT code", "settings": {"start": "r²SCAN+U"}, "as_run": ["The shifts are those of like states in PBEsol+U, at the edges' k-points and others near them in energy. They are found in a fixed potential, so any reordering of the d orbitals is left out."], "by_quantity": ["band gap, least direct gap: G₀W₀ from r²SCAN+U", "band gap: G₀W₀ from r²SCAN+U with spin–orbit coupling"], "spin_orbit_shift_from": {"band gap": "PBEsol+U"}, "in_general": "One step of many-body perturbation theory corrects each spin's band edges, in the ground state's magnetic order. Multiplets and phonons are left out, as is spin–orbit coupling unless named. Against 15 magnets' measured, mostly optical gaps, G₀W₀ from r²SCAN missed by 0.35 eV on average. From HSE06 it was near for Mn²⁺, and otherwise 0.8–1.8 eV too wide. In one more, nearly gapless in r²SCAN, both were far too narrow. VASP calculates every self-energy. Our own scripts extrapolate its results in mesh and basis, carry the basis's effect from state to state by a fit, interpolate between k-points, and add spin–orbit shifts from r²SCAN+U, or else PBEsol+U.", "caveats": ["In tests on several magnets, a second GW code with other pseudopotentials gave gaps up to 0.6 eV wider or narrower, which the stated numerical error doesn't cover."]}, "notes": ["G₀W₀ from r²SCAN+U, by VASP, on its structure and magnetic order from r²SCAN+U, with the screening's full dependence on frequency and without spin–orbit coupling or phonons. The start has a U of 1.7 eV on Mn, on which the result depends. G₀W₀'s self-energy takes that term's place."], "values": {"band_gap_by_G₀W₀_from_r²SCAN+U_in_eV": 2.59, "least_direct_gap_within_one_spin_by_G₀W₀_from_r²SCAN+U_in_eV": 2.61, "splitting_of_the_conduction_edge_between_the_spins_by_G₀W₀_from_r²SCAN+U_in_eV": 0, "splitting_of_the_valence_edge_between_the_spins_by_G₀W₀_from_r²SCAN+U_in_eV": 0, "edges_in_opposite_spins_by_G₀W₀_from_r²SCAN+U": false, "band_gap_of_the_r²SCAN+U_run_from_which_G₀W₀_starts_in_eV": 1.46, "margin_from_the_conduction_edge_up_to_the_lowest_empty_d_level_by_G₀W₀_from_r²SCAN+U_in_eV": 0, "band_gap_by_G₀W₀_from_r²SCAN+U_with_spin–orbit_coupling_in_eV": 2.58, "splitting_of_the_conduction_edge_between_the_spins_by_G₀W₀_from_r²SCAN+U_with_spin–orbit_coupling_in_eV": 0, "margin_from_the_conduction_edge_up_to_the_lowest_empty_d_level_by_G₀W₀_from_r²SCAN+U_with_spin–orbit_coupling_in_eV": 0}, "structure": {"origin_choice": 2, "cell": {"a": 5.78, "c": 9.48}, "sites": [["Mn", "4a", 0, 0.75, 0.125], ["Mn", "8d", 0, 0, 0.5], ["O", "16h", 0, 0.0277, 0.258]], "relaxed_in": "r²SCAN+U (U = 1.7 eV on Mn)", "starting_structure": "a measured one from the Crystallography Open Database"}, "notes_on_the_results": {"notes": ["Band gap by G₀W₀: 2.59 eV, indirect, from a point near k = (0.38, 0.38, 0.53) to the zone-boundary point k = (0.5, 0.5, 0). The least direct gap is 2.61 eV, at a point near k = (0.5, 0.5, 0.36). Other k-points, in another valley or along a flat band, lie so near an edge in energy that whether the gap is direct is too close to tell. Here k is in the reciprocal axes of the conventional cell.", "By their charge within the atoms' spheres, at the nearest k-points that were calculated, the states at the top are 52% Mn d and 35% O p, and those at the bottom 60% Mn d and 20% O p. In these runs r²SCAN+U's own gap is 1.46 eV. The electrons' permittivity ε∞, in the RPA on r²SCAN+U's orbitals, is 4.9 on the finest mesh. The quasiparticles' weights Z are 0.71 at the top and 0.71 at the bottom.", "Convergence: meshes of 4 and 8 k-points, with the screening and the empty bands cut off at 100 eV, put the two edge states 2.72 eV apart. Extrapolating the mesh changes that by 0.00 eV, and extrapolating the basis by −0.14 eV. These steps are numerical, and only their sum is G₀W₀'s gap. The basis's effect was found on a coarse mesh, with cutoffs of up to 350 eV, and carried to these states by a fit on their orbitals. The gap's numerical error is about ±0.13 eV, mostly from the basis.", "With spin–orbit coupling and the spins along c, the gap is 2.58 eV. The shifts are those of like states in PBEsol+U, at the edges' k-points and others near them in energy. They are found in a fixed potential, so any reordering of the d orbitals is left out. Self-consistent r²SCAN+U was tried first, but didn't finish, or didn't reach this state or find its like levels."], "on_the_method": {"caveats": ["The gap's numerical error is about ±0.13 eV, mostly from the basis."], "uncertainty_of_the_calculation": {"band gap": "0.13 eV"}}}, "run_times": {"this_calculation": ["Our DFT code, r²SCAN+U single point with band energies (14 atoms, 245 k-points, bands at 1 k-point, spin-polarised): 30 s on 16 vCPUs (AMD EPYC)."]}}